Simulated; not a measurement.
{"formula": "CaGaTeO6", "space_group": "P-31c", "property": "band gap", "method": {"name": "HSE06, without phonons or spin–orbit coupling", "program": "The DFT code, with its own PAW data", "known_error": "We have no test on such magnets, and in our tests on 44 magnetic insulators of 3d metals HSE06 missed the measured gap by 0.7 eV on average."}, "notes": ["HSE06 with spin–orbit coupling isn't set up here for magnets.", "Spin–orbit coupling, which is left out, may change this gap.", "The remaining notes are on the crystal's structure and ground state.", "Without a U, r²SCAN can turn an insulating oxide or halide with moments into a metal.", "r²SCAN can give a metal moments that are too large, or that the real one lacks, and can choose the wrong order."], "values": {"band_gap_eV": 0.44, "gap_type": null, "least_direct_gap_eV": null, "band_gap_with_spin_orbit_eV": null, "sizes_of_the_largest_moments_within_atomic_spheres_μB": {"O": 0.35}}, "structure": {"cell": {"a": 5.159, "c": 9.937}, "sites": [["Ca", "2b", 0, 0, 0], ["Ga", "2c", "1/3", "2/3", 0.25], ["Te", "2d", "2/3", "1/3", 0.25], ["O", "12i", 0.0088, 0.3713, 0.6431]], "relaxed_in": "r²SCAN", "starting_structure": "a calculated one from the Alexandria database"}, "ground_state": {"method": "r²SCAN", "program": "dft", "energy_above_hull_meV_per_atom": 129, "band_gap_eV": 0.0, "band_gap_with_spin_orbit_eV": 0.0, "magnetic_order": "ferromagnetic"}, "notes_on_the_results": {"notes": ["By itself the majority spin has a gap of 5.19 eV, and the minority spin one of 0.44.", "The band edges were sought over the whole zone, but the least direct gap wasn't.", "HSE06's state is the lowest that the DFT code found in a search among other orbitals, spin states and valences, in the ground state's cell and magnetic order.", "It lies 8.5 meV per atom below the state that HSE06 reaches without a search, which has no gap.", "Atoms of O whose moments are alike in size in r²SCAN, at about 0.16 μB, have from 0.03 to 0.35 μB in it.", "Its electrons have less symmetry than the structure, which wasn't relaxed in that state.", "A distortion would probably widen the gap.", "The search can miss a lower state, and doesn't try orders of the charges or orbitals that need a larger cell.", "The gap is from a k-mesh of 75 points, and changes by under 1% on one of 196."]}, "run_times": {"this_property": ["HSE06 single point (18 atoms, 75 k-points, spin-polarised): 49 s on 16 vCPUs (Intel Xeon).", "HSE06 search for a lower state of the electrons (18 atoms, 75 k-points, spin-polarised): 16 min on 16 vCPUs (Intel Xeon).", "HSE06 single point with a search for the band edges (18 atoms, 75 k-points, spin-polarised): 67 s on 16 vCPUs (Intel Xeon).", "HSE06 single point with a search for the band edges, on a denser k-mesh (18 atoms, 196 k-points, spin-polarised): 3.4 min on 16 vCPUs (Intel Xeon).", "Together these used 5.7 vCPU-hours."]}}